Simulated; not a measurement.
{"formula": "HgCd2SeS2", "space_group": "Cmc2_1", "property": "point defect", "of": {"defect": "Se vacancy"}, "method": {"name": "r²SCAN+rVV10 supercell at one k-point, searched from several starting structures in PBEsol, corrected for its size, and set against HSE06's band edges", "program": "VASP 6.6.1, with our DFT code for the band edges and the permittivity, and pydefect 0.10.1 for the correction", "known_error": "Seven anion vacancies' levels were 0.6 eV from measured ones on average; formation energies were 0.5 eV off for Schottky and Frenkel pairs, nearly all in halides, and a like calculation of neutral oxygen vacancies was 0.8 eV off."}, "notes": ["Charges from +2 to 0 were calculated, in a supercell of 48 atoms whose images lie 10.0 Å apart. There, at one mean-value k-point, away from Γ, VASP relaxed eight defect structures with PBEsol, and then, with r²SCAN+rVV10, the best at each charge that the defect held. A relaxation stops, often at its first step in the second functional, once it is predicted to gain under 4 meV more in the first or 8 meV in the second, and that gain is counted. One that runs out of steps may have up to 50 meV left. The size correction (after Kumagai and Oba) uses a static permittivity of 11.2 to 13.3 by axis.", "Only the nearest neighbours are listed, so longer bonds may be left out.", "The remaining notes are on the crystal's structure and ground state.", "Without spin–orbit coupling, a narrow gap in r²SCAN+rVV10 of a compound of Sb, Te, Hg or Tl can be too wide as well as too narrow."], "caution": "Some of these results are doubtful; see the notes after them.", "structure": {"cell": {"a": 12.623, "b": 7.278, "c": 6.87}, "sites": [["Hg", "4a", 0, 0.1774, 0], ["Cd", "8b", 0.1722, 0.3383, 0.4831], ["Se", "4a", 0, 0.1718, 0.6115], ["S", "8b", 0.1696, 0.3363, 0.114]], "relaxed_in": "r²SCAN+rVV10", "starting_structure": "a calculated one from the Alexandria database"}, "values": {"host_band_gap_eV": 1.39, "stable_charges": [2, 0], "further_charges_may_be_stable": true, "transition_levels": [{"charges": "+2/0", "above_valence_band_eV": 0.72, "below_conduction_band_eV": 0.67}], "formation_energy_with_fermi_level_at_valence_band_top_eV": {"+2": -0.08, "0": 1.35}, "formation_energy_with_fermi_level_in_mid_gap_eV": 1.31, "growth_for_these_energies": {"favours_the_defect": "most", "chemical_potentials_from_elements_at_0_K_eV": {"Se": -0.51}, "in_equilibrium_with": ["the phases into which the crystal would decompose, in its place", "elemental Hg", "solid HgSe from the Materials Project"]}, "opposite_growth": {"chemical_potentials_from_elements_at_0_K_eV": {"Se": 0.0}, "in_equilibrium_with": ["the phases into which the crystal would decompose, in its place", "elemental Se"], "adds_to_formation_energy_eV": 0.51}}, "ground_state": {"method": "r²SCAN+rVV10", "program": "our DFT code", "energy_above_hull_meV_per_atom": 29, "magnetic_order": "none"}, "notes_on_the_results": {"notes": ["Aligned by the mean electrostatic potential, HSE06's valence-band top lies 0.32 eV below r²SCAN+rVV10's, and its conduction-band bottom 0.27 eV above r²SCAN+rVV10's, whose gap is 0.80 eV with the supercell's settings. These values leave out spin–orbit coupling, which narrows the ground state's gap by 0.03 eV. Unless it is said below, a deep level stays put while those edges move, so its depth changes by that edge's shift.", "The level (+2/0) takes more than one electron at once (negative U), and there the charge +1 lies 0.63 eV higher by a hydrogen-like estimate.", "At a charge of +2, its 2 nearest Cd (at first 2.64 Å away) move about 0.55 Å outwards, and its 2 nearest Hg (at first 2.66 Å away) move about 0.6 Å outwards. At a charge of 0, one Hg atom nearby moves 1.6 Å towards the site, and then has 2 Cd at 2.98 to 3.19 Å, 1 Se at 3.12 Å, 2 S at 3.19 Å and 1 Hg at 3.60 Å.", "These energies put the crystal 29 meV per atom above its competing phases of other formulas, which is within the functional's error, so it is taken as level with them, which narrows the chemical potentials' range or fixes them.", "No run was made at a negative charge, since the search stops where PBEsol shows no level of the defect's own for more electrons, so such a state isn't ruled out.", "With the Fermi level less than 0.04 eV above the valence-band top its energy is below zero, so it would form until it had pushed the Fermi level back."]}, "run_times": {"this_property": ["Our DFT code, r²SCAN single point, 2 runs (12 atoms): 14 s (36 k-points) and 27 s (120 k-points) on 4 vCPUs (AMD EPYC).", "Our DFT code, r²SCAN single point with band energies (12 atoms, 72 k-points, bands at 84 k-points): 18 s on 16 vCPUs (AMD EPYC).", "Our DFT code, r²SCAN single point with band energies (12 atoms, 72 k-points, bands at 4 k-points): 24 s on 4 vCPUs (AMD EPYC).", "Our DFT code, HSE06 single point (12 atoms, 60 k-points): 1.8 min on 16 vCPUs (AMD EPYC).", "Our DFT code, r²SCAN single point with band energies (12 atoms, 64 k-points, bands at 4 k-points): 17 s on 4 vCPUs (AMD EPYC).", "Our DFT code, r²SCAN DFPT Γ-point phonons, permittivity and Born charges with their ground state (12 atoms, 72 k-points, further k-points of its own for the field's response): 1.8 min on 16 vCPUs (AMD EPYC).", "pydefect, finite-size charge corrections, 7 runs: 2 to 3 s each on 4 vCPUs, summing to 15 s.", "Its runs, timed or not, include those on the perfect crystal, and any on an element, but not those behind its hull of competing phases."]}}